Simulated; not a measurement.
{"formula": "Sr2Sn(Se4)(OH)6·6H2O", "space_group": "P-1", "property": "Seebeck coefficient against doping and temperature", "of": {"carriers": "holes"}, "method": {"name": "Boltzmann equation at a constant relaxation time, on HSE06's bands with spin–orbit coupling, as our own script fitted them to its levels and r²SCAN's", "program": "The DFT code and BoltzTraP2 26.3.1", "known_error": "In our tests on 16 doped crystals with gaps under 1 eV in r²SCAN, it missed 66 measured coefficients by 20 μV/K in the median, and nine in ten by under 70. Our checks add no k-points between the lines that a note describes, so a value can occasionally be off by several times what they show, above all where many bands cross near an edge, as in a supercell."}, "notes": ["Each mass is that of one parabolic band with as many holes and the same conductivity or Seebeck coefficient.", "While one sign of carrier conducts, the coefficient depends on how the relaxation time changes with energy, and not on its length. The second set of values has scattering in proportion to the density of states, which in doped crystals missed measurements by more, nearly always falling short, and sometimes had the wrong sign.", "The highest power factor is sought among the dopings of 10¹⁷ to 10²¹ per cm³ that give the coefficient the carriers' own sign, and leave the Fermi level within 0.5 eV of the gap.", "Doping only moves the Fermi level in the static crystal's bands, which is crude at 10²¹ per cm³. Phonon drag and polarons are left out, and whether the crystal can be so doped or so heated isn't calculated."], "caution": "Some of these results are doubtful; see the notes after them.", "structure": {"cell": {"a": 5.903, "b": 8.368, "c": 9.376, "alpha": 96.87, "beta": 104.98, "gamma": 110.17}, "sites": [["Sr", "2i", 0.3358, 0.7035, 0.9626], ["Sn", "1a", 0, 0, 0], ["O", "2i", 0.1266, 0.8437, 0.1278], ["O", "2i", 0.1446, 0.6363, 0.665], ["O", "2i", 0.1592, 0.4954, 0.1374], ["O", "2i", 0.2583, 0.9888, 0.8928], ["O", "2i", 0.2895, 0.2256, 0.142], ["O", "2i", 0.3052, 0.3822, 0.8575], ["H", "2i", 0.0126, 0.3559, 0.3925], ["H", "2i", 0.1337, 0.2997, 0.8531], ["H", "2i", 0.2176, 0.9053, 0.2329], ["H", "2i", 0.2049, 0.9813, 0.7845], ["H", "2i", 0.2235, 0.3997, 0.1384], ["H", "2i", 0.2377, 0.5644, 0.2417], ["H", "2i", 0.2529, 0.6586, 0.6009], ["H", "2i", 0.3159, 0.2311, 0.2501], ["H", "2i", 0.3081, 0.3681, 0.7531], ["Se", "2i", 0.215, 0.0087, 0.5155], ["Se", "2i", 0.4105, 0.3062, 0.5212]], "relaxed_in": "r²SCAN+rVV10", "starting_structure": "a calculated one from the Materials Project"}, "values": {"net_doping_per_cm3": [1e+18, 1e+19, 1e+20, 1e+21], "seebeck_coefficient_microvolt_per_K": {"300 K": [641, 443, 247, 80], "600 K": [708, 510, 312, 116], "900 K": [719, 532, 333, 128]}, "seebeck_coefficient_with_scattering_by_density_of_states_microvolt_per_K": {"300 K": [612, 414, 219, 71], "600 K": [694, 496, 299, 121], "900 K": [672, 529, 332, 134]}, "seebeck_coefficient_by_axis_microvolt_per_K": {"best conducting": {"300 K": [650, 452, 256, 89], "600 K": [717, 519, 321, 123], "900 K": [734, 539, 340, 132]}, "second": {"300 K": [609, 411, 212, 10], "600 K": [653, 454, 254, 45], "900 K": [596, 477, 278, 69]}, "third": {"300 K": [null, null, null, null], "600 K": [null, null, null, null], "900 K": [null, null, null, null]}}, "conductivity_over_relaxation_time_1e18_per_ohm_m_s": {"300 K": [0.011, 0.11, 1.1, 9.5], "600 K": [0.0098, 0.098, 0.97, 8.6], "900 K": [0.0086, 0.086, 0.85, 7.6]}, "conductivity_over_relaxation_time_by_axis_1e18_per_ohm_m_s": {"best conducting": {"300 K": [0.027, 0.27, 2.7, 25], "600 K": [0.025, 0.25, 2.5, 23], "900 K": [0.023, 0.23, 2.3, 21]}, "second": {"300 K": [0.0066, 0.066, 0.63, 3.0], "600 K": [0.004, 0.04, 0.38, 2.1], "900 K": [0.0028, 0.027, 0.25, 1.6]}, "third": {"300 K": [null, null, null, null], "600 K": [null, null, null, null], "900 K": [null, null, null, null]}}, "undoped_seebeck_coefficient_microvolt_per_K": {"900 K": -646}, "undoped_seebeck_coefficient_with_scattering_by_density_of_states_microvolt_per_K": {"900 K": -841}, "undoped_seebeck_coefficient_by_axis_microvolt_per_K": {"best conducting": {"900 K": -826}, "second": {"900 K": 56}, "third": {"900 K": null}}, "undoped_conductivity_over_relaxation_time_1e18_per_ohm_m_s": {"900 K": 0.0019}, "undoped_conductivity_over_relaxation_time_by_axis_1e18_per_ohm_m_s": {"best conducting": {"900 K": 0.0047}, "second": {"900 K": 0.0012}, "third": {"900 K": null}}, "undoped_carriers_of_each_sign_per_cm3": {"900 K": 3.1e+16}, "fermi_level_below_the_valence_band_top_eV": {"300 K": [-0.13, -0.07, -0.01, 0.1], "600 K": [-0.32, -0.2, -0.08, 0.08], "900 K": [-0.52, -0.34, -0.16, 0.06]}, "conductivity_mass_in_electron_masses": {"300 K": [2.5, 2.5, 2.5, 3.0], "600 K": [2.9, 2.9, 2.9, 3.3], "900 K": [3.3, 3.3, 3.3, 3.7]}, "seebeck_mass_in_electron_masses": {"300 K": [3.1, 3.1, 3.1, 2.8], "600 K": [2.6, 2.6, 2.6, 2.2], "900 K": [2.1, 2.1, 2.1, 1.6]}, "highest_power_factor_over_relaxation_time_1e10_W_per_m_K2_s": {"300 K": 8.2, "600 K": 14, "900 K": 15}, "doping_at_that_power_factor_per_cm3": {"300 K": 3e+20, "600 K": 5e+20, "900 K": 5e+20}, "seebeck_coefficient_at_that_power_factor_microvolt_per_K": {"300 K": 161, "600 K": 181, "900 K": 192}, "gap_of_these_bands_eV": 1.45}, "ground_state": {"method": "r²SCAN+rVV10", "program": "dft", "energy_above_hull_meV_per_atom": 0, "magnetic_order": "none"}, "notes_on_the_results": {"notes": ["The bands are r²SCAN's, corrected by a fit to HSE06's own levels at 37 k-points. Near the edges the fit misses a point that is left out of it by about 2 meV, on average.", "The bands have a gap of 1.45 eV, against a gap of 0.82 eV in r²SCAN with spin–orbit coupling.", "Within 0.3 eV of their top, the valence bands have maxima at Γ (one valley).", "The sums count the calculated bands' states within 1.2 eV of the band edges, with BoltzTraP2's limit on the Fermi function's argument (fd._FD_XMAX) set to 60. For the second set, our script finds the mean squared velocity at each energy in bins of 0.005 meV, on up to eight randomly shifted k-meshes.", "BoltzTraP2 interpolated the bands from 1,908 k-points that symmetry leaves distinct, and misses further points near the edges by about 1 meV. The crystal's lattice planes lie up to 8.8 Å apart, so each k-point near a band edge was put on a line of 16 across the zone, at right angles to those planes. As a check, the sums were repeated with lines of half as many, and with a Fourier series that is smoother from one line to the next, each time with other random shifts. That changes the given tables of Seebeck coefficients and conductivities by 4% or less, with a coefficient's size taken as at least 86 μV/K and at most 500. The values along an axis are null wherever it conducts under 2% as well as the best, since the fit's errors of a few meV can exceed the bands' own dispersion along it.", "The undoped crystal's own electrons and holes change the coefficient by 10 μV/K or more up to 10¹⁸ per cm³ at 900 K, and the second set's often at heavier doping and lower temperature too. Those values hang on the gap, and on giving electrons and holes the same relaxation time.", "The undoped values hang on the gap, and the coefficient above all on the assumption that electrons and holes have the same relaxation time. At 900 K they hold only for a perfect crystal, since a real one's defects can outnumber so few carriers. At 300 and 600 K so few carriers cross the gap that they aren't given.", "The values without an axis are for grains of all orientations side by side. In so low a symmetry the axes are the conductivity's principal ones, which are found anew at each doping and temperature. It can conduct under 5% as well along the third as it does at best, so the coefficient there is of little use, and a few carriers of the other sign can set it.", "The remaining notes are on the crystal's structure and ground state.", "At its size, the gap in r²SCAN+rVV10 is typically 20 to 40% too narrow, by our tests, and can be under half the real one."]}, "run_times": {"this_property": ["r²SCAN single point, 2 runs (37 atoms): 9 s (24 k-points) and 26 s (112 k-points) on 16 vCPUs (AMD EPYC).", "r²SCAN single point with band energies, 3 runs (37 atoms, 72 k-points): from 14 s (bands at 30 k-points) to 28 s (bands at 215 k-points) on 16 vCPUs (AMD EPYC), summing to 58 s.", "r²SCAN+SOC single point with band energies, 11 runs (37 atoms, 60 k-points): from 32 s (bands at 10 k-points) to 2.3 min (bands at 65 k-points) on 16 vCPUs, summing to 19 min.", "Gaussian-process model of a hybrid's correction to the bands, 3 runs: 1 to 2 s each on 4 vCPUs (AMD EPYC), summing to 5 s.", "HSE06+SOC single point with band energies, 4 runs (37 atoms, 12 k-points, light settings): from 2.0 min (bands at 9 k-points) to 3.0 min (bands at 6 k-points) on 32 vCPUs (Intel Xeon), summing to 10 min.", "r²SCAN+SOC single point with band energies, 16 runs (37 atoms, 60 k-points): from 73 s to 5.4 min (both of those: bands at 83 k-points) on 16 vCPUs (Intel Xeon), summing to 52 min.", "BoltzTraP2, band interpolation and Boltzmann transport, 3 runs (37 atoms, 5 bands): from 11 s (956 irreducible k-points) to 19 s (1,908 irreducible k-points) on 4 vCPUs (AMD EPYC), summing to 44 s.", "BoltzTraP2, band interpolation and search for valleys (37 atoms, 5 bands, 581 irreducible k-points): 5 s on 4 vCPUs (AMD EPYC).", "Together these used 25 vCPU-hours."]}}